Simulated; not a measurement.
{"formula": "Au3GaSn2", "space_group": "I4/mmm", "property": "optical response and colour of a metal", "method": {"name": "r²SCAN", "program": "dft", "known_error": "In our tests on 21 metals, its reflectance near 633 nm missed the measured one by 4 percentage points in the median, but by 19 to 28 in copper, TiN and AuAl₂, and in an earlier test by 38 in VN."}, "notes": ["The spectrum is that of independent particles, without local fields or spin–orbit coupling. The free electrons' damping isn't calculated, but taken as 0.1 eV. The transitions between bands are smeared by 0.1 eV, and their lifetimes, which would smooth peaks and dips, are left out.", "A reflectance is a flat surface's at normal incidence, and the colour is that of its mirror reflection in daylight. They and ε are means over polarisations. The film is free-standing and has that mean ε, and the sunlight is AM1.5G. The sphere is far smaller than the wavelength, and a value for a range is a mean over photon energy. The dip is the lowest clear local minimum from 390 to 750 nm, and its place is only rough.", "r²SCAN puts the filled d bands of Au too high, so any transitions from them begin too low, in a true metal by some tenths of an eV.", "The lowest plasmon is taken as the first energy at which ε₁ rises through zero with an ε₂ under 2, or under 5 if that zero is sharp. The strongest peak of energy loss can lie far higher. Over 8 eV ε₁ often grazes zero, so the plasmon can be many eV wide, and another zero could have counted. Its energy hasn't been tested against measurement."], "values": {"unscreened_plasma_energy_of_free_electrons_eV": 9.2, "least_unscreened_plasma_energy_over_polarisations_eV": 9.02, "polarisation_of_plasmon_and_onset": "none, as they are those of the mean ε", "lowest_plasmon_eV": 10.46, "interband_onset_eV": null, "reflectance_percent": {"450 nm": 85, "550 nm": 83, "633 nm": 80, "650 nm": 79}, "permittivity_at_633_nm": {"ε1": -28, "ε2": 23}, "dip_in_reflectance": {"wavelength_nm": 670, "reflectance_percent": 79}, "interband_ε2": {"0.5 eV": 79, "0.75 eV": 29, "1 eV": 26, "1.25 eV": 23, "1.5 eV": 23, "2 eV": 21, "3 eV": 5.5, "5 eV": 3.3}, "plasmonic_quality_−ε1/ε2_at_633_nm": 1.2, "colour_CIELAB": {"L*": 93, "a*": -1, "b*": -1, "C*": 2}, "sunlight_absorbed_by_an_opaque_piece_percent": 15, "daylight_through_a_10_nm_film_percent": 16, "width_of_hyperbolic_range_eV": 0.0, "absorption_of_a_small_sphere_in_water_um2_per_um3": {"400 to 700 nm": 6.8, "700 to 1350 nm": 1.9}, "mean_interband_ε2_from_800_to_2500_nm": 30}, "structure": {"cell": {"a": 3.986, "c": 16.531}, "sites": [["Au", "2a", 0, 0, 0], ["Au", "4e", 0, 0, 0.3421], ["Ga", "2b", 0, 0, 0.5], ["Sn", "4e", 0, 0, 0.1689]], "relaxed_in": "r²SCAN", "starting_structure": "a calculated one from the Alexandria database"}, "ground_state": {"method": "r²SCAN", "program": "dft", "energy_above_hull_meV_per_atom": 85, "magnetic_order": "none"}, "notes_on_the_results": {"notes": ["The free electrons' plasma energy is 9.20 eV (9.0 across c and 9.5 along c). With the transitions between bands, the lowest plasmon lies at 10.46 eV, where the mean ε₁ rises through zero and ε₂, with the free electrons' part, is 1.1.", "Up to 8 eV, the mean ε₂ of the transitions between bands has a local peak of 3.4 at 5.2 eV. It is already over 1 at 0.3 eV, the lowest energy that is looked at, so no onset is given. A clear window, in which it stays under 1 just above the plasmon, is looked for only where the plasmon lies under 5 eV.", "At 633 nm, by axis, ε is −23 + 27i across c and −39 + 16i along c. Depending on the polarisation, it reflects 76% across c and 89% along c, a contrast of 14 points by the unrounded values.", "The absorption of a small sphere of it in water has no strong, clear peak between 0.5 and 5 eV, but rises to 154 μm² per μm³ by 5 eV. The sphere's plasmon needs ε₁ near −3.5 and a small ε₂."]}, "run_times": {"this_property": ["r²SCAN single point with independent-particle optics (6 atoms, 512 k-points, 91 bands, k·p interpolation between the k-points): 67 s on 4 vCPUs (Intel Xeon)."]}}